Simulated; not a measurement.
{"formula": "Li3SmBi2", "space_group": "P-3m1", "property": "electric field gradients and quadrupole couplings", "method": {"name": "r²SCAN", "program": "our DFT code", "known_error": "In our tests on 74 crystals, 83 quadrupole couplings of various elements lay typically 10% from the measured ones, and within 25% four times in five, though small ones can be far off."}, "notes": ["The gradients are for atoms at rest. Vzz is the tensor's principal value of largest size. A coupling is the size of eQVzz/h, for the isotope's tabulated quadrupole moment Q (Stone, IAEA, INDC(NDS)-0833, 2021, and for Bi arXiv:2503.19488). A site's number counts its element's sites in the structure's order. The gradients are calculated with harder PAW data than usual, which can change the gradients at elements other than Bi by about a tenth.", "Spin–orbit coupling is left out, which can move the gradients at and beside Bi. In our tests it moved some heavy elements' by next to nothing, and Bi's in Bi₂Se₃ by over half.", "In our tests on five metals of lanthanides with 4f in the core, each relaxed in both codes, our DFT code's and VASP's gradients at atoms other than the lanthanide and Pt differed by up to a quarter, and small ones and their asymmetries by more.", "Any hyperfine field from the 4f moments of Sm is left out.", "The remaining notes are on the crystal's structure and ground state.", "Sm is calculated as trivalent, with its 4f electrons held in the core, so their moment and levels are left out. Its PAW file is pslibrary's, regenerated with an added f projector that was set by agreement with VASP.", "The ground state's values with spin–orbit coupling are our DFT code's without it, plus the changes that VASP finds in r²SCAN, since our DFT code can't add it with our PAW files that hold 4f electrons in the core."], "caution": "Some of these results are doubtful; see the notes after them.", "structure": {"cell": {"a": 4.663, "c": 7.409}, "sites": [["Li", "1a", 0, 0, 0], ["Li", "2d", "1/3", "2/3", 0.1469], ["Sm", "1b", 0, 0, 0.5], ["Bi", "2d", "1/3", "2/3", 0.7508]], "relaxed_in": "r²SCAN", "starting_structure": "a measured one from the Crystallography Open Database"}, "values": {"sites": {"Li1": {"Vzz_1e21_V_per_m2": -0.02}, "Li2": {"Vzz_1e21_V_per_m2": 0.01}, "Sm": {"Vzz_1e21_V_per_m2": null}, "Bi": {"Vzz_1e21_V_per_m2": 2.52, "asymmetry": 0.0, "Vzz_axis": "along c (towards a neighbouring Li)", "isotope": "209Bi", "quadrupole_coupling_size_MHz": 25.8, "highest_NQR_line_MHz": 4.29}}}, "ground_state": {"method": "r²SCAN", "program": "our DFT code", "energy_above_hull_meV_per_atom": 0, "magnetic_order_without_4f_moments": "none"}, "notes_on_the_results": {"notes": ["In 10²¹ V/m², Vzz comes out as −2.59 (asymmetry 0.00) at Sm. That isn't given as a value, since the 4f electrons are frozen as a round shell, which leaves out their own gradient.", "By Löwdin's projections, Bi's p orbital along the axis of Vzz holds 1.47 electrons, and the two across it 1.47 each on average. These counts move charge from anions to cations, so they compare only between sites with like neighbours, and to about 0.03 electron. In our tests an imbalance of under 0.2 electron followed the gradient poorly.", "At Li1 and Li2, a coarser mesh of k-points may change the gradient by up to a quarter, or by 0.04 × 10²¹ V/m² where it is small.", "At Li1 the asymmetry comes out as 0.00, and 7Li's coupling and highest NQR line as 0.02 and 0.01 MHz. Only Vzz is given as a value, and it shows only that the gradient is near zero, since in a metal so small a one may be mostly the k-mesh's noise.", "At Li2 the asymmetry comes out as 0.00, and 7Li's coupling and highest NQR line as 0.014 and 0.007 MHz. Only Vzz is given as a value, and it shows only that the gradient is near zero, since in a metal so small a one may be mostly the k-mesh's noise.", "The remaining notes are on the crystal's structure and ground state.", "The ground state's bands, in r²SCAN, touch or overlap only slightly, and that functional can close a real gap."]}, "run_times": {"this_property": ["Our DFT code, r²SCAN single point with electric field gradients (6 atoms, 3,300 k-points, 800 eV cutoff): 17 s on 16 vCPUs (AMD EPYC).", "Our DFT code, r²SCAN single point with electric field gradients (6 atoms, 1,728 k-points, 800 eV cutoff): 31 s on 4 vCPUs (AMD EPYC).", "Our DFT code, r²SCAN single point (6 atoms, 756 k-points): 10 s on 4 vCPUs (AMD EPYC).", "Together these used 7.3 vCPU-minutes."]}}